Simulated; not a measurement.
{"formula": "YMn4B", "space_group": "P6/mmm", "property": "Bader charges", "method": {"name": "r²SCAN, with Bader's analysis of the density", "program": "our DFT code", "known_error": "In our tests on over 100 crystals, our DFT code's and VASP's mean charges of an element differed by 0.01 e in the median, and by about 0.3 e at most, in perchlorates, where our DFT code's match a calculation with all the electrons."}, "notes": ["Sites are numbered by element in the order of the structure's list, and are given only where an element's atoms differ by 0.05 e or more.", "A Bader charge is not an oxidation state: in a salt it's usually smaller, and in an alloy it also counts how the atoms share the space.", "Our own script averages the atoms' charges, and gives any maximum of the density on a bond between two like atoms of a non-metal or metalloid to those atoms.", "Electrons between the atoms, as in an electride, count as an atom's unless the density has a maximum there.", "The remaining notes are on the crystal's structure and ground state.", "r²SCAN can give a metal moments that are too large, or that the real one lacks, and can choose the wrong order.", "r²SCAN's large moments on Mn made several metals' volumes over 5% too large in our tests."], "structure": {"cell": {"a": 5.316, "c": 7.171}, "sites": [["Y", "1a", 0, 0, 0], ["Y", "1b", 0, 0, 0.5], ["Mn", "2c", "1/3", "2/3", 0], ["Mn", "6i", 0.5, 0, 0.2929], ["B", "2d", "1/3", "2/3", 0.5]], "relaxed_in": "r²SCAN", "starting_structure": "a calculated one from the Alexandria database"}, "values": {"mean_charges_e": {"Y": 1.6, "Mn": -0.1, "B": -1.2}, "charges_of_unlike_sites_e": {"Mn1": -0.24, "Mn2": -0.05}, "mean_basin_volumes_Å3": {"Y": 15.5, "Mn": 15.2, "B": 11.4}}, "ground_state": {"method": "r²SCAN", "program": "our DFT code", "energy_above_hull_meV_per_atom": 79, "magnetic_order": "ferrimagnetic"}, "run_times": {"this_property": ["Our DFT code, r²SCAN single point with Bader charges (12 atoms, 700 k-points, spin-polarised): 29 s on 16 vCPUs (AMD EPYC)."]}}